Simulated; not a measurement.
{"series": "Selective deposition: a molecule's loss from a layer of tBuCOOH [pivalic acid] on each surface, by heat", "what_changes": "the surface", "about": "These values are gathered from the members' own records, and the series may have further members that aren't given here. A pair of members is compared in the methods that have both. The methods disagree on it if two put it in opposite orders, each by more than any stated margin, and it's otherwise too close to tell if one is within that margin. Signs are counted likewise. A percentage is null where the mean size is within the margin. Agreement between methods doesn't show that they're right.", "quantities": [{"quantity": "the energy of the fastest reaction's top, from the reactants, in eV", "methods_and_checks": ["Each member is the first loss from one small, full layer, of a molecule from its better-held half (or of the nearest pairs, for a disulfide). A molecule's going back as it came is left out of the losses by heat. Which sorts were searched depends on what lies near those molecules, such as a proton of the face's, so a difference between members may be their packings' doing. A lower path, or another reaction altogether, may exist. Plane-wave PAW DFT on slabs in the DFT code. Learned potentials proposed the structures, r²SCAN+rVV10 converged them, and any other method is a single point on those. Energies have no zero-point terms. The fastest of the searched reactions is taken for each member, by transition-state theory at 250 °C and 10 Pa, so its sort can change along the series. No rate can exceed the gas's collisions with a site. A star marks what is bound to the surface, and an amorphous face is one small patch, whose sites may not be typical. A product can fall back until its by-product leaves, or until a further step uses it up, which is assumed to take a second. An H atom that splits off an arriving molecule on a metal is assumed not to return. This method's transition states missed our check against measurements: r²SCAN+rVV10 put 18 of 19, mostly of small molecules on silicon and metals, lower against the gas than experiments do, and was off by 0.38 eV on average (76% of their mean size, or 3.7 decades in a rate at 250 °C), and rev-vdW-DF2 by 0.30 eV (59%). A second check judged r²SCAN+rVV10's mean errors by pass marks that we fixed beforehand. Its measurements are mostly of small molecules, and its desorptions mostly of weakly bound ones, near 200 K. The 55 free-energy barriers to desorption from metals were 22% off, mostly too high, which passes, but is no better than guessing one value for all (rev-vdW-DF2 was 30% off, mostly too low, and misses). Without Au and Ag r²SCAN+rVV10's error is 32%, which would miss. The 31 on bare oxides and graphite were 18% off, which passes (rev-vdW-DF2 was 29% off, and misses). The 20 prefactors of desorption were 1.5 decades off, mostly too high, which only just passes, but is no better than guessing one value for all. The 16 free-energy barriers to a first reaction on metals were 26% off, mostly too low, which misses (rev-vdW-DF2 was 26% off, mostly too low, and misses). The 14 free-energy barriers to a layer's decomposition on metals were 51% off, mostly too high, which misses, and is no better than guessing one value for all (rev-vdW-DF2 was 50% off, and misses). The worst was four times too high, in a perfect layer that left its fragments no free site, and 3 more layers gave no value. The 10 chances that a precursor reacts at a collision were 4.2 decades off, too high in 8, which misses, and is no better than guessing one value for all (rev-vdW-DF2 was 4.0 decades off, too high in 8, and misses). About half of those references are our estimates from the dose that saturates a face, whereas the calculation is for its best site. The 12 chances that H₂ or CH₄ reacts at a collision with a metal were 1.6 decades off, too high in 12, which passes (rev-vdW-DF2 was 1.0 decades off, too high in 10, and passes). The 43 full layers' densities were 27% off, which misses. On metals the outcome was right for 42 of 43 molecules that react on heating, and 18 of 27 that leave whole, which misses. Another 5 of its slowest cases hadn't ended. No rate was checked for a precursor of Mo, Ru or Hf, on a native oxide, or for any precursor on a layer. These are calculated steps on ideal slabs, and no forecast of whether or where a film grows, even where the methods agree. A rule that we built on such steps called 22 of 50 published cases of selective deposition rightly (44%), where always saying “no selectivity” gets 25."], "members": [{"member": "amorphous Al₂O₃ with 7.2 OH per nm²", "note": "C₅H₉O₂* + H* → tBuCOOH. In r²SCAN+rVV10 its products lie 0.69 eV above that top, which can matter more to its rate. The layer is crowded, in that its weakest molecule gains 0.8 eV less than a lone one in r²SCAN+rVV10. Any one molecule's loss can relieve that, so a fast loss may only thin the layer.", "rev-vdW-DF2": 0.87, "optB88-vdW": 0.87, "HSE06-D3(BJ)": 1.01, "ωB97M-V": 1.03}, {"member": "amorphous SiO₂ with 4.1 OH per nm²", "note": "C₅H₉O₂* + H* → tBuCOOH. In r²SCAN+rVV10 its products lie 0.52 eV above that top, which can matter more to its rate. The step C₅H₉O₂* + H* → tBuCOOH uses up a cell's 2 remaining acidic H, so by itself it can take at most 2 of its 4 molecules, and only thins the layer. The layer is crowded, in that its weakest molecule gains 0.4 eV less than a lone one in r²SCAN+rVV10. Any one molecule's loss can relieve that, so a fast loss may only thin the layer.", "r²SCAN+rVV10": 1.27, "rev-vdW-DF2": 1.01, "optB88-vdW": 1.04, "HSE06-D3(BJ)": 1.26, "ωB97M-V": 1.25}, {"member": "amorphous Si₃N₄ with 4.3 NH₂ and 4.3 NH per nm²", "note": "C₅H₉O₂* + H* → tBuCOOH. One of its bonds parts where no saddle was located, so its saddle is that of another stage. In r²SCAN+rVV10 its products lie 0.77 eV above that top, which can matter more to its rate. The layer is crowded, in that its weakest molecule gains 0.5 eV less than a lone one in r²SCAN+rVV10. Any one molecule's loss can relieve that, so a fast loss may only thin the layer. ", "r²SCAN+rVV10": 3.13, "rev-vdW-DF2": 2.92, "optB88-vdW": 2.94, "HSE06-D3(BJ)": 3.16, "ωB97M-V": 3.16}, {"member": "bare Cu(111)", "note": "C₅H₉O₂* → C₅H₉O* + O*. Its cell is the wider one. This scission counts as the fastest, as its top is crossed far more often than any other loss is completed. In C₅H₉O₂* → C₅H₉O* + O* nothing was followed to the gas. Its products lie where the path ended, which may be far above their lowest places. So the molecule may decompose nearly as fast as it crosses that top. An acid's layer on a metal may also decompose by C–H scission, which wasn't searched, and so may go far sooner than this.", "r²SCAN+rVV10": 1.76, "rev-vdW-DF2": 1.81, "optB88-vdW": 1.86}, {"member": "bare Mo(110)", "note": "C₅H₉O* → C₄H₉* + CO*. Its cell is the wider one. In C₅H₉O* → C₄H₉* + CO* nothing was followed to the gas. Its products lie where the path ended, which may be far above their lowest places. So the molecule may decompose nearly as fast as it crosses that top. An acid's layer on a metal may also decompose by C–O or C–H scission, which wasn't searched, and so may go far sooner than this.", "r²SCAN+rVV10": 1.79, "rev-vdW-DF2": 1.73, "optB88-vdW": 1.77}, {"member": "bare Ru(0001)", "note": "C₅H₉O₂* → C₅H₉O* + O*. Its cell is the wider one. This scission counts as the fastest, as its top is crossed far more often than any other loss is completed. The layer is crowded, in that its weakest molecule gains 0.6 eV less than a lone one in r²SCAN+rVV10. Any one molecule's loss can relieve that, so a fast loss may only thin the layer. In C₅H₉O₂* → C₅H₉O* + O* nothing was followed to the gas. Its products lie where the path ended, which may be far above their lowest places. So the molecule may decompose nearly as fast as it crosses that top. An acid's layer on a metal may also decompose by C–H scission, which wasn't searched, and so may go far sooner than this.", "r²SCAN+rVV10": 0.92, "rev-vdW-DF2": 0.88}, {"member": "bare TiN(100)", "note": "C₅H₉O₂* → C₅H₉O* + O*. Its cell is the wider one. The layer is crowded, in that its weakest molecule gains 1.5 eV less than a lone one in r²SCAN+rVV10. Any one molecule's loss can relieve that, so a fast loss may only thin the layer. In C₅H₉O₂* → C₅H₉O* + O* nothing was followed to the gas. Its products lie where the path ended, which may be far above their lowest places. So the molecule may decompose nearly as fast as it crosses that top. An acid's layer on a metal may also decompose by C–H scission, which wasn't searched, and so may go far sooner than this.", "rev-vdW-DF2": 2.03, "optB88-vdW": 1.91}]}, {"quantity": "the fastest reaction's effective free-energy barrier G at 250 °C, in eV, such that its rate for a site is (kT/h) exp(−G/kT)", "methods_and_checks": ["Each member is the first loss from one small, full layer, of a molecule from its better-held half (or of the nearest pairs, for a disulfide). A molecule's going back as it came is left out of the losses by heat. Which sorts were searched depends on what lies near those molecules, such as a proton of the face's, so a difference between members may be their packings' doing. A lower path, or another reaction altogether, may exist. Plane-wave PAW DFT on slabs in the DFT code. Learned potentials proposed the structures, r²SCAN+rVV10 converged them, and any other method is a single point on those. Energies have no zero-point terms. The fastest of the searched reactions is taken for each member, by transition-state theory at 250 °C and 10 Pa, so its sort can change along the series. No rate can exceed the gas's collisions with a site. A star marks what is bound to the surface, and an amorphous face is one small patch, whose sites may not be typical. A product can fall back until its by-product leaves, or until a further step uses it up, which is assumed to take a second. An H atom that splits off an arriving molecule on a metal is assumed not to return. This method's transition states missed our check against measurements: r²SCAN+rVV10 put 18 of 19, mostly of small molecules on silicon and metals, lower against the gas than experiments do, and was off by 0.38 eV on average (76% of their mean size, or 3.7 decades in a rate at 250 °C), and rev-vdW-DF2 by 0.30 eV (59%). A second check judged r²SCAN+rVV10's mean errors by pass marks that we fixed beforehand. Its measurements are mostly of small molecules, and its desorptions mostly of weakly bound ones, near 200 K. The 55 free-energy barriers to desorption from metals were 22% off, mostly too high, which passes, but is no better than guessing one value for all (rev-vdW-DF2 was 30% off, mostly too low, and misses). Without Au and Ag r²SCAN+rVV10's error is 32%, which would miss. The 31 on bare oxides and graphite were 18% off, which passes (rev-vdW-DF2 was 29% off, and misses). The 20 prefactors of desorption were 1.5 decades off, mostly too high, which only just passes, but is no better than guessing one value for all. The 16 free-energy barriers to a first reaction on metals were 26% off, mostly too low, which misses (rev-vdW-DF2 was 26% off, mostly too low, and misses). The 14 free-energy barriers to a layer's decomposition on metals were 51% off, mostly too high, which misses, and is no better than guessing one value for all (rev-vdW-DF2 was 50% off, and misses). The worst was four times too high, in a perfect layer that left its fragments no free site, and 3 more layers gave no value. The 10 chances that a precursor reacts at a collision were 4.2 decades off, too high in 8, which misses, and is no better than guessing one value for all (rev-vdW-DF2 was 4.0 decades off, too high in 8, and misses). About half of those references are our estimates from the dose that saturates a face, whereas the calculation is for its best site. The 12 chances that H₂ or CH₄ reacts at a collision with a metal were 1.6 decades off, too high in 12, which passes (rev-vdW-DF2 was 1.0 decades off, too high in 10, and passes). The 43 full layers' densities were 27% off, which misses. On metals the outcome was right for 42 of 43 molecules that react on heating, and 18 of 27 that leave whole, which misses. Another 5 of its slowest cases hadn't ended. No rate was checked for a precursor of Mo, Ru or Hf, on a native oxide, or for any precursor on a layer. These are calculated steps on ideal slabs, and no forecast of whether or where a film grows, even where the methods agree. A rule that we built on such steps called 22 of 50 published cases of selective deposition rightly (44%), where always saying “no selectivity” gets 25."], "members": [{"member": "amorphous Al₂O₃ with 7.2 OH per nm²", "note": "C₅H₉O₂* + H* → tBuCOOH. In r²SCAN+rVV10 its products lie 0.69 eV above that top, which can matter more to its rate. In r²SCAN+rVV10 that rate is 10^3.8 s⁻¹. The layer is crowded, in that its weakest molecule gains 0.8 eV less than a lone one in r²SCAN+rVV10. Any one molecule's loss can relieve that, so a fast loss may only thin the layer.", "rev-vdW-DF2": 0.75, "optB88-vdW": 0.99, "HSE06-D3(BJ)": 0.95, "ωB97M-V": 1.01}, {"member": "amorphous SiO₂ with 4.1 OH per nm²", "note": "C₅H₉O₂* + H* → tBuCOOH. In r²SCAN+rVV10 its products lie 0.52 eV above that top, which can matter more to its rate. In r²SCAN+rVV10 that rate is 10^1.2 s⁻¹. The step C₅H₉O₂* + H* → tBuCOOH uses up a cell's 2 remaining acidic H, so by itself it can take at most 2 of its 4 molecules, and only thins the layer. The layer is crowded, in that its weakest molecule gains 0.4 eV less than a lone one in r²SCAN+rVV10. Any one molecule's loss can relieve that, so a fast loss may only thin the layer.", "r²SCAN+rVV10": 1.23, "rev-vdW-DF2": 0.97, "optB88-vdW": 1.07, "HSE06-D3(BJ)": 1.22, "ωB97M-V": 1.23}, {"member": "amorphous Si₃N₄ with 4.3 NH₂ and 4.3 NH per nm²", "note": "C₅H₉O₂* + H* → tBuCOOH. One of its bonds parts where no saddle was located, so its saddle is that of another stage. In r²SCAN+rVV10 its products lie 0.77 eV above that top, which can matter more to its rate. In r²SCAN+rVV10 that rate is 10^-17.7 s⁻¹. The layer is crowded, in that its weakest molecule gains 0.5 eV less than a lone one in r²SCAN+rVV10. Any one molecule's loss can relieve that, so a fast loss may only thin the layer. ", "r²SCAN+rVV10": 3.19, "rev-vdW-DF2": 2.89, "optB88-vdW": 3.21, "HSE06-D3(BJ)": 3.21, "ωB97M-V": 3.36}, {"member": "bare Cu(111)", "note": "C₅H₉O₂* → C₅H₉O* + O*. No value is given, since a reaction is crossed far faster than any lasts, so that the rate would rest on what happens next. Its cell is the wider one. This scission counts as the fastest, as its top is crossed far more often than any other loss is completed. In C₅H₉O₂* → C₅H₉O* + O* nothing was followed to the gas. Its products lie where the path ended, which may be far above their lowest places. So the molecule may decompose nearly as fast as it crosses that top. An acid's layer on a metal may also decompose by C–H scission, which wasn't searched, and so may go far sooner than this."}, {"member": "bare Mo(110)", "note": "C₅H₉O* → C₄H₉* + CO*. No value is given, since a reaction is crossed far faster than any lasts, so that the rate would rest on what happens next. Its cell is the wider one. In C₅H₉O* → C₄H₉* + CO* nothing was followed to the gas. Its products lie where the path ended, which may be far above their lowest places. So the molecule may decompose nearly as fast as it crosses that top. An acid's layer on a metal may also decompose by C–O or C–H scission, which wasn't searched, and so may go far sooner than this."}, {"member": "bare Ru(0001)", "note": "C₅H₉O₂* → C₅H₉O* + O*. No value is given, since a reaction is crossed far faster than any lasts, so that the rate would rest on what happens next. Its cell is the wider one. This scission counts as the fastest, as its top is crossed far more often than any other loss is completed. The layer is crowded, in that its weakest molecule gains 0.6 eV less than a lone one in r²SCAN+rVV10. Any one molecule's loss can relieve that, so a fast loss may only thin the layer. In C₅H₉O₂* → C₅H₉O* + O* nothing was followed to the gas. Its products lie where the path ended, which may be far above their lowest places. So the molecule may decompose nearly as fast as it crosses that top. An acid's layer on a metal may also decompose by C–H scission, which wasn't searched, and so may go far sooner than this."}, {"member": "bare TiN(100)", "note": "C₅H₉O₂* → C₅H₉O* + O*. No value is given, since a reaction is crossed far faster than any lasts, so that the rate would rest on what happens next. Its cell is the wider one. The layer is crowded, in that its weakest molecule gains 1.5 eV less than a lone one in r²SCAN+rVV10. Any one molecule's loss can relieve that, so a fast loss may only thin the layer. In C₅H₉O₂* → C₅H₉O* + O* nothing was followed to the gas. Its products lie where the path ended, which may be far above their lowest places. So the molecule may decompose nearly as fast as it crosses that top. An acid's layer on a metal may also decompose by C–H scission, which wasn't searched, and so may go far sooner than this."}]}]}